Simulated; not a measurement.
{"formula": "P2TeS6", "space_group": "R3", "property": "point defect", "of": {"defect": "N on S's site", "site": ["S", "9b", -0.0084, 0.3126, 0.9712]}, "method": {"name": "r²SCAN+rVV10 supercell at one k-point, searched from several starting structures in PBEsol, corrected for its size, and set against HSE06's band edges", "program": "VASP 6.6.1, with our DFT code for the band edges and the permittivity, and pydefect 0.10.1 for the correction", "known_error": "Twenty-four acceptors' levels were 0.26 eV from measured ones on average, and mostly too deep; formation energies were 0.5 eV off for Schottky and Frenkel pairs, nearly all in halides, and a like calculation of neutral oxygen vacancies was 0.8 eV off."}, "notes": ["Charges from +3 to −3 were calculated, in a supercell of 54 atoms whose images lie 11.4 Å apart. There, at one mean-value k-point, away from Γ, VASP relaxed 24 defect structures with PBEsol, and then, with r²SCAN+rVV10, the best at each charge that the defect held. A relaxation stops, often at its first step in the second functional, once it is predicted to gain under 4 meV more in the first or 8 meV in the second, and that gain is counted. One that runs out of steps may have up to 50 meV left. The size correction (after Kumagai and Oba) uses a static permittivity of 6 to 32 by axis. Of two sites it is on the one that is lowest at a charge of −1, by 0.01 eV in PBEsol. Its other charges were started only there, and on another site its levels may differ.", "N₂ is taken as no richer than at 1000 K and 1 bar, and all else is at 0 K.", "Only the nearest neighbours are listed, so longer bonds may be left out.", "The remaining notes are on the crystal's structure and ground state.", "The gap in r²SCAN+rVV10 is typically 20 to 30% too narrow, by our tests.", "With spin–orbit coupling a gap in r²SCAN+rVV10 is usually too narrow, so it needn't be nearer the real one than the gap without."], "caution": "Some of these results are doubtful; see the notes after them.", "values": {"host_band_gap_eV": 1.99, "stable_charges": [0, -1], "further_charges_may_be_stable": true, "transition_levels": [{"charges": "0/-1", "above_valence_band_eV": null, "below_conduction_band_eV": null}], "formation_energy_with_fermi_level_at_valence_band_top_eV": {"+1": 3.08, "0": null, "-1": 2.86}, "formation_energy_with_fermi_level_in_mid_gap_eV": 1.87, "growth_for_these_energies": {"favours_the_defect": "most", "chemical_potentials_from_elements_at_0_K_eV": {"N": -1.03, "S": -0.06}, "in_equilibrium_with": ["N₂ gas at 1000 K and 1 bar", "elemental Te", "solid P₄S₁₀ from the Materials Project"]}}, "structure": {"cell": {"a": 6.141, "c": 19.541}, "sites": [["P", "3a", 0, 0, 0], ["P", "3a", 0, 0, 0.1136], ["Te", "3a", 0, 0, 0.3896], ["S", "9b", 0, 0.6828, 0.1427], ["S", "9b", -0.0084, 0.3126, 0.9712]], "relaxed_in": "r²SCAN+rVV10", "starting_structure": "a guess, made by putting other elements into another crystal's structure, and relaxing or resizing it with learned potentials"}, "ground_state": {"method": "r²SCAN+rVV10", "program": "our DFT code", "energy_above_hull_meV_per_atom": 0, "magnetic_order": "none"}, "notes_on_the_results": {"notes": ["Aligned by the mean electrostatic potential, HSE06's valence-band top lies 0.21 eV below r²SCAN+rVV10's, and its conduction-band bottom 0.17 eV above r²SCAN+rVV10's, whose gap is 1.62 eV with the supercell's settings. These values leave out spin–orbit coupling, which narrows the ground state's gap by 0.17 eV. Unless it is said below, a deep level stays put while those edges move, so its depth changes by that edge's shift.", "The level (0/−1) isn't settled: at a charge of 0, its hole might trap itself in so polar a crystal, and no distortion that would trap it was calculated. It isn't known whether the defect can turn positive.", "At a charge of −1, it has 1 P at 1.60 Å, where S had 1 P at 2.03 Å, and lies 0.5 Å off the site. At a charge of −3, it has 1 P at 1.61 Å and 1 Te at 1.96 Å, where S had 1 P at 2.03 Å, and lies 0.6 Å off the site, and 2 S atoms have moved 0.7 to 0.8 Å off their sites.", "At a charge of +1 it or the atoms near it can rearrange, but the best such structure that was found misses being stable by 0.29 eV where it comes nearest: it has 1 P at 1.66 Å and 1 S at 1.84 Å, where S had 1 P at 2.03 Å, and lies 1.1 Å off the site.", "The following capture's numbers are only for information, and aren't settled, since the energy of one of its two charges isn't. At a charge of −3 the defect can capture a hole from the valence-band top, which frees 1.39 eV. The atoms then move, by 4.3 amu^½ Å in mass-weighted distance, and give 0.38 eV to phonons, so the emission peaks at 1.01 eV. By the forces that set off that motion, the phonons' mean energy is 27 meV, and so the Huang–Rhys factor is 14. That makes the band 0.24 eV wide at half its height in the cold, and 0.35 eV at 300 K. The two states' parabolas cross 0.66 eV up, which is the classical barrier to capture without light. Any error in HSE06's gap passes into these energies. This capture is at the level (−2/−3), 1.39 eV above the valence-band top and 0.60 eV below the conduction-band bottom. That isn't among the levels above, since the state at a charge of −2 misses being stable by 0.08 eV where it comes nearest. In that state, with one unpaired electron and 50% of the atoms' spin on one Te, it has 1 P at 1.61 Å, where S had 1 P at 2.03 Å, and lies 0.5 Å off the site.", "These further numbers aren't settled. A state at a charge of 0 isn't counted, since a carrier might trap itself more deeply. If it is counted, then by r²SCAN+rVV10's own states, at +3, +2, +1, 0, −1, −2 and −3, (0/−1) lies 1.19 eV inside the valence band.", "At a charge of −3, but for the move of the conduction-band bottom to HSE06's, electrons are bound hardly more deeply than in the perfect crystal, if at all, and may lie on the host. So that charge isn't counted. Whether a charge more negative than −1 is stable isn't known, since that turns on an energy that this method can't give.", "These numbers aren't settled, and are only for information. With the Fermi level at the valence-band top, the formation energy came out at 2.79 eV or less at a charge of 0, 4.41 eV at −2 and 5.80 eV at −3. A bound isn't a run's energy, but that of the next charge with a weakly bound carrier added. Counted from the valence-band top, the runs put the level (−1/−3) at 1.47 eV.", "With the Fermi level at the valence-band top, the formation energy is 3.28 eV at a charge of +3 and 2.88 eV at +2. By these runs those charges are never stable, and in a larger cell the defect may not keep them."]}, "run_times": {"this_property": ["Our DFT code, r²SCAN single point, 2 runs (9 atoms): 8 s (4×4×4 k-mesh) and 14 s (200 k-points) on 4 vCPUs (AMD EPYC).", "Our DFT code, r²SCAN single point with band energies, 3 runs (9 atoms, 4×4×4 k-mesh): from 30 s (bands at 30 k-points) to 37 s (bands at 49 k-points) on 4 vCPUs (Intel Xeon), summing to 1.7 min.", "Our DFT code, HSE06 single point with band energies (9 atoms, 4×4×4 k-mesh, bands at 3 k-points): 92 s on 16 vCPUs (AMD EPYC).", "Our DFT code, r²SCAN single point with band energies (9 atoms, 98 k-points, bands at 4 k-points): 6 s on 4 vCPUs (AMD EPYC).", "Our DFT code, r²SCAN DFPT Γ-point phonons, permittivity and Born charges with their ground state (9 atoms, 81 k-points, further k-points of its own for the field's response): 22 s on 16 vCPUs (AMD EPYC).", "pydefect, finite-size charge corrections, 56 runs: 2 to 4 s each on 4 vCPUs, summing to 2.5 min.", "Its runs, timed or not, include those on the perfect crystal, and any on an element, but not those behind its hull of competing phases."]}}